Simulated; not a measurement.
{"formula": "Rb2Cu2TiS4", "space_group": "P4_2/mcm", "property": "point defect", "of": {"defect": "Rb vacancy"}, "method": {"name": "HSE06 supercell at one k-point, with the atoms held where r²SCAN left them after a search in PBEsol, and corrected for its size", "program": "VASP 6.6.1, with our DFT code for the band gap and the permittivities, and pydefect 0.10.1 for the correction"}, "notes": ["Charges from +1 to −1 were calculated, in a supercell of 72 atoms whose images lie 11.2 Å apart. There, at one mean-value k-point, away from Γ, VASP relaxed five defect structures with PBEsol, and then, with r²SCAN, the best at each charge that the defect held. A relaxation stops, often at its first step in the second functional, once it is predicted to gain under 4 meV more in the first or 8 meV in the second, and that gain is counted. One that runs out of steps may have up to 50 meV left. The size correction (after Kumagai and Oba) uses a static permittivity of 7.1 to 8.1 by axis.", "The remaining notes are on the crystal's structure and ground state.", "r²SCAN puts Cu's and Ag's filled d levels too high, so such a compound's gap is typically 0.6 to 1.1 eV too narrow, and can close."], "caution": "Some of these results are doubtful; see the notes after them.", "structure": {"cell": {"a": 5.591, "c": 13.294}, "sites": [["Rb", "4i", 0.2611, 0.2611, 0], ["Cu", "4e", 0, 0.5, 0.25], ["Ti", "2b", 0, 0, 0.25], ["S", "8o", 0.2387, 0.2387, 0.3454]], "relaxed_in": "r²SCAN", "starting_structure": "a measured one from the Crystallography Open Database"}, "values": {"host_band_gap_eV": 2.64, "stable_charges": [0, -1], "transition_levels": [{"charges": "0/-1", "above_valence_band_eV": null, "below_conduction_band_eV": null}]}, "ground_state": {"method": "r²SCAN", "program": "our DFT code", "energy_above_hull_meV_per_atom": 0, "magnetic_order": "none"}, "notes_on_the_results": {"notes": ["VASP then ran HSE06 on two of the defect's structures and on the perfect cell, with the atoms held. Those are the states that were stable in r²SCAN or might become so, and the hybrid hasn't tested any other charge. The valence-band top is the perfect cell's highest level, moved by r²SCAN's step from its k-point to the true top, and the gap of 2.6 eV is HSE06's by our DFT code.", "A carrier is widely spread in the hybrid. In so small a cell its exchange with itself and the size correction then make its level too deep, so that isn't settled. In our tests such acceptors came out 0.15 to 0.35 eV deeper than measured.", "As the Fermi level rises through the gap, the defect's charge goes from 0 to −1. (0/−1) isn't settled, and came out 0.16 eV above the valence-band top and 2.48 eV below the conduction-band bottom. No positive state was found to be stable in the gap.", "Counting from the valence-band top, the study from r²SCAN's energies, in the same gap, has (0/−1) not settled.", "At a charge of −1, its 8 nearest S (at first 3.47 Å away) move about 0.05 Å outwards, its 4 nearest Rb (at first 3.78 to 4.13 Å away) move about 0.2 Å inwards, its 4 nearest Cu (at first 3.87 Å away) move about 0.05 Å outwards, and its 2 nearest Ti (at first 3.91 Å away) move by under 0.05 Å on average. At a charge of 0, with one unpaired electron, its 8 nearest S (at first 3.47 Å away) move about 0.05 Å outwards, its 4 nearest Rb (at first 3.78 to 4.13 Å away) move about 0.25 Å inwards, its 4 nearest Cu (at first 3.87 Å away) move by under 0.05 Å on average, and its 2 nearest Ti (at first 3.91 Å away) move by under 0.05 Å on average.", "At a charge of 0 a carrier has a wide orbital, which in so small a cell gains up to 0.08 eV too much by exchange with itself, so it may be bound that much less. At a charge of 0 the structure wasn't relaxed in the hybrid, and may spread the hole too far in so polar a crystal, so its level may be deeper.", "HSE06 often makes so wide a gap too narrow, by a few tenths of an eV or, in the widest, by over 2 eV, so levels may lie further from one edge or both than is given, and one just inside the true gap may be missed."], "on_the_method": {"known_error": "This sort of defect wasn't checked systematically, but donors' levels deeper than 0.1 eV were 0.3 eV from measured ones on average, and anion vacancies' 0.5 eV."}}, "run_times": {"this_property": ["Our DFT code, r²SCAN single point (18 atoms, 32 k-points): 9 s on 4 vCPUs (AMD EPYC).", "Our DFT code, HSE06 single point with band energies (18 atoms, 32 k-points, bands at 1 k-point): 68 s on 16 vCPUs (Intel Xeon).", "Our DFT code, r²SCAN single point with band energies (18 atoms, 64 k-points, bands at 4 k-points): 28 s on 4 vCPUs (Intel Xeon).", "Our DFT code, r²SCAN DFPT Γ-point phonons, permittivity and Born charges with their ground state (18 atoms, 32 k-points, further k-points of its own for the field's response): 53 s on 16 vCPUs (Intel Xeon).", "pydefect, finite-size charge corrections, 15 runs: 2 to 3 s each on 4 vCPUs (AMD EPYC), summing to 38 s.", "Its runs, timed or not, include those on the perfect crystal, and the semilocal search for the defect's structures."]}}